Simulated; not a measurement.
{"formula": "FrP3O8", "space_group": "P-3", "property": "refractive index and optical absorption", "method": {"name": "r²SCAN by independent particles, moved to HSE06's gap, without excitons, local fields, phonons or spin–orbit coupling", "program": "dft", "known_error": "In our tests on 54 crystals with direct gaps over 1.2 eV, it missed the refractive index measured below the gap by 3% on average, while Abbe numbers were about a quarter too high, and absorption near the edge was often only half the measured."}, "notes": ["The onsets share the error of HSE06's gap. In our tests on 19 crystals other than halides to which it gave over 6 eV, HSE06 missed the measured gap, mostly an edge of absorption, by 0.65 eV on average, and was usually too narrow.", "The remaining notes are on the crystal's structure and ground state.", "Nearly all the compounds of Fr from which the hull is built are copies of like elements' compounds, so a missing competing phase is likelier than usual.", "The gap in r²SCAN is typically 20 to 30% too narrow, by our tests."], "structure": {"cell": {"a": 4.558, "c": 9.474}, "sites": [["Fr", "1a", 0, 0, 0], ["P", "1b", 0, 0, 0.5], ["P", "2d", "1/3", "2/3", 0.3364], ["O", "2d", "1/3", "2/3", 0.1803], ["O", "6g", 0.0479, 0.3218, 0.3954]], "relaxed_in": "r²SCAN", "starting_structure": "a guess, made by putting other elements into another crystal's structure, with its cell estimated from like compounds, by learned potentials and a fit to DFT's volumes"}, "values": {"refractive_index_at_long_wavelengths": 1.62, "electronic_permittivity": 2.63, "refractive_index_at_589_nm": 1.63, "refractive_index_at_589_nm_by_polarisation": {"across c": 1.63, "along c": 1.65}, "birefringence_at_long_wavelengths": 0.018, "birefringence_at_589_nm": 0.019, "abbe_number": 81, "onset_of_direct_absorption_at_1_per_μm_eV": 7.72, "onset_above_band_gap_eV": 0.81, "onset_of_direct_absorption_at_10_per_μm_eV": 8.1, "direct_absorption_at_589_nm_per_μm": 0, "efficiency_of_an_ideal_solar_cell_0.5_μm_thick_by_direct_absorption_percent": 0.0}, "ground_state": {"method": "r²SCAN", "program": "dft", "energy_above_hull_meV_per_atom": 5, "magnetic_order": "none"}, "notes_on_the_results": {"notes": ["Every transition is moved up by 1.16 eV, which makes the least direct gap 7.02 eV, as in HSE06. The band gap in HSE06 is 6.91 eV, and without phonons nothing is absorbed between the two.", "The transition across r²SCAN's least direct gap, at Γ, is forbidden or nearly so: its Kane energy 2|p|²/m is under 0.01 eV. The first transition at that point whose mean Kane energy is 1 eV or more lies 1.30 eV higher.", "Direct absorption that is under 1 per μm, but can still matter in a thick piece, begins at the least direct gap of 7.02 eV.", "Some polarisation reaches 1 per μm at 7.64 eV, and at 7.74 eV all of them do, a spread of 0.10 eV. By axis, it is first reached at 7.64 eV across c and 7.74 eV along c.", "Up to 14 eV, the mean ε₂, smoothed by 0.1 eV, has peaks of 1.1 at 8.2 eV, 1.3 at 9.1 eV, 2.3 at 10.8 eV and 3.8 at 12.9 eV.", "Spin–orbit coupling, which is left out, narrows the band gap by 0.06 eV, but hardly changes the least direct one."]}, "run_times": {"this_property": ["HSE06 single point (12 atoms, 32 k-points): 6 s on 16 vCPUs (Intel Xeon).", "r²SCAN single point with independent-particle optics, 2 runs (12 atoms, 108 k-points): 8 s (1 k-point for the optics, 26 empty bands) and 2.0 min (40 empty bands, k·p interpolation between the k-points) on 4 vCPUs (AMD EPYC).", "Together these used 10 vCPU-minutes."]}}